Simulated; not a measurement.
{"formula": "CeCd(PO4)2", "space_group": "I-4m2", "property": "orbital make-up of the electronic states", "method": {"name": "r²SCAN, with Löwdin's projections of the states", "program": "our DFT code", "known_error": "In our tests on 61 crystals, our DFT code and VASP agreed within 0.05 eV on a centre and 1 point on a share nine times in ten, but another choice of orbitals often changes a share by 10 to 60% of itself, and typically moves a centre by 0.1 eV, or by 0.3 for an early metal's d and 0.7 for a metal's p."}, "notes": ["Our DFT code projects the states on free atoms' orbitals, made orthogonal by Löwdin's method, and our own script averages over energy, so counts and shares are approximate.", "A shell's centre is the mean energy of the middle 80% of its filled states, over all its element's atoms, and its marks are the means around their 10% and 90% points. Its count includes its share of the bonds, so a formally empty shell has one too.", "What a shell has below the lowest energy that is counted, as in the 2s bands of N, O and F, is left out, so its count can be short.", "In our tests against measurement (in arXiv:1505.05245 and arXiv:2007.11150), r²SCAN put the d states of Zn and Cd 1.6 to 3.2 eV too high.", "Energies are from the valence-band top, and states are counted down to −12 eV, or −17 for Cd 4d. A shell may have gaps between its marks, so its centre is a mean and needn't be a level. Weight in a distant band can pull a mark far out, and the centre too.", "The shares of the highest filled and the lowest empty state are means over any states that are degenerate with them. Those within 0.3 eV can differ, since a flatter band nearby can outweigh that state.", "The rest of the states lies in shells that aren't named, such as most elements' outer s, or in no orbital, as between the atoms. Most metals' empty p shells aren't projected on, so their neighbours' counts and shares take in part of that weight.", "The d shell of Ce is wide enough to take in part of the neighbours' states, so its weight in the filled states can be too high.", "These states are calculated without spin–orbit coupling, which would split Ce 4f.", "The remaining notes are on the crystal's structure and ground state.", "The gap of an oxide of Zn, Cd, In or tetravalent Sn in r²SCAN is often half the real one."], "values": {"filled_shells": {"Ce 5d": {"electrons_per_atom": 1.4, "centre_eV": -3.65, "lower_mark_eV": -6.6, "upper_mark_eV": -1.0}, "Ce 4f": {"electrons_per_atom": 0.8, "centre_eV": -1.46, "lower_mark_eV": -4.5, "upper_mark_eV": -0.4}, "Cd 4d": {"electrons_per_atom": 10.0, "centre_eV": -5.76, "lower_mark_eV": -6.5, "upper_mark_eV": -3.7}, "P 3p": {"electrons_per_atom": 1.0, "centre_eV": -4.78, "lower_mark_eV": -6.1, "upper_mark_eV": -2.7}, "O 2p": {"electrons_per_atom": 4.9, "centre_eV": -2.51, "lower_mark_eV": -6.0, "upper_mark_eV": -0.4}}, "shares_within_0.3_eV_of_the_valence_band_top_percent": {"O 2p": 95, "Ce 4f": 2, "Cd 4d": 1, "the rest": 1}, "shares_within_0.3_eV_of_the_conduction_band_bottom_percent": {"Ce 4f": 94, "O 2p": 5, "the rest": 1}, "shares_of_the_highest_filled_state_percent": {"O 2p": 99, "the rest": 1}, "shares_of_the_lowest_empty_state_percent": {"Ce 4f": 97, "O 2p": 2, "the rest": 1}}, "structure": {"cell": {"a": 6.945, "c": 6.097}, "sites": [["Ce", "2a", 0, 0, 0], ["Cd", "2c", 0, 0.5, 0.25], ["P", "2b", 0, 0, 0.5], ["P", "2d", 0, 0.5, 0.75], ["O", "8i", 0.1723, 0, 0.6595], ["O", "8i", 0.3239, 0, 0.0958]], "relaxed_in": "r²SCAN", "starting_structure": "a calculated one, made by putting other elements into a structure from the Materials Project or the Crystallography Open Database and relaxing it with the learned potential PET-OMat"}, "ground_state": {"method": "r²SCAN", "program": "our DFT code", "energy_above_hull_meV_per_atom": 0, "magnetic_order": "none"}, "run_times": {"this_property": ["Our DFT code, r²SCAN single point with density of states (12 atoms, 6×6×6 k-mesh, 12×12×12 k-mesh for the density of states): 12 s on 16 vCPUs (AMD EPYC)."]}}